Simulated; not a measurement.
{"formula": "BiMnSbO6", "space_group": "P4_2nm", "property": "relaxed structure and formation energy", "method": {"name": "r²SCAN+U (U = 1.7 eV on Mn)", "program": "dft", "known_error": "On oxides and halides with a U in our tests, it missed measured formation enthalpies by 0.03 eV per atom and volumes by 1% on average. Its competing phases and elements may have used any of our builds. Put on one zero, their energies agreed within 0.13 meV per atom in nine of ten, but about one magnetic run in fifty ended in another state."}, "notes": ["A learned potential took the relaxation's first steps, and DFT finished it. No distortion of lower symmetry was looked for, except any that an order of spins or orbitals brings, so the crystal may be unstable against one.", "The values with spin–orbit coupling rest on a further run, with no atom moved and the spins started along c. All the others leave it out. In our tests on four compounds of Pb, formation energies lay 0.12 eV per atom below measured enthalpies on average without the coupling, and 0.03 below with it.", "The hull is built from a list of measured and predicted phases of these elements, in the same method. Most of those were relaxed by a learned potential and then loosely by DFT, which in a few left the potential's cell as it was.", "The energies of the metals with a U, and of O₂, F₂ and Cl₂, each have a shift that is fitted to measured formation enthalpies.", "The states at the Fermi level are averaged over about 0.1 eV.", "A label such as O1 counts that element's sites, in the structure's order.", "r²SCAN+U can choose the wrong magnetic order, or give one to a crystal that really has none."], "caution": "Some of these results are doubtful; see the notes after them.", "structure": {"cell": {"a": 4.773, "c": 9.79}, "sites": [["Bi", "2a", 0, 0, 0], ["Mn", "2a", 0, 0, 0.3298], ["Sb", "2a", 0, 0, 0.6659], ["O", "4c", 0.1844, 0.1844, 0.5053], ["O", "4c", 0.197, 0.197, 0.8219], ["O", "4c", 0.2056, 0.2056, 0.1691]], "relaxed_in": "r²SCAN+U (U = 1.7 eV on Mn)", "before_relaxation": {"source": "a calculated one from the Alexandria database", "space_group": "P4_2nm", "cell": {"a": 4.847, "c": 9.921}, "sites": [["Bi", "2a", 0, 0, 0], ["Mn", "2a", 0, 0, 0.3297], ["Sb", "2a", 0, 0, 0.6656], ["O", "4c", 0.1834, 0.1834, 0.5056], ["O", "4c", 0.1958, 0.1958, 0.8217], ["O", "4c", 0.2057, 0.2057, 0.169]]}}, "values": {"formation_energy_eV_per_atom": -1.537, "energy_above_hull_meV_per_atom": 158, "band_gap_eV": 0.0, "states_at_fermi_level_per_eV_per_atom": 0.16, "unenhanced_sommerfeld_coefficient_mJ_per_K2_per_mol_of_atoms": 0.37, "density_g_per_cm3": 7.17, "volume_Å3_per_atom": 12.39, "magnetic_order": "antiferromagnetic", "kind_of_order_is_decided_in_this_method": false, "net_moment_μB_per_formula_unit": 0.0, "formation_energy_with_spin_orbit_eV_per_atom": -1.478, "band_gap_with_spin_orbit_eV": 0.0, "states_at_fermi_level_with_spin_orbit_per_eV_per_atom": 0.15, "dimensions_of_bonding": 3, "is_polar": true, "nearest_neighbours_Å": {"Sb–O": 1.99, "Mn–O": 2.05, "Bi–O": 2.13}, "neighbours": {"Bi": "6 O (2 at 2.13, 2 at 2.16 and 2 at 2.19 Å) [BiO₆ octahedron, angles 75 to 103°]", "Mn": "6 O (2 at 2.05, 2 at 2.10 and 2 at 2.12 Å) [MnO₆ octahedron, angles 72 to 103°]", "Sb": "6 O (2 at 1.99, 2 at 2.01 and 2 at 2.03 Å) [SbO₆ octahedron, angles 77 to 101°]", "O1": "1 Sb at 2.01 Å, 1 Mn at 2.12 Å and 1 Bi at 2.13 Å", "O2": "1 Sb at 2.03 Å, 1 Mn at 2.05 Å and 1 Bi at 2.19 Å", "O3": "1 Sb at 1.99 Å, 1 Mn at 2.10 Å and 1 Bi at 2.16 Å"}, "shortest_distances_of_other_pairs_Å": {"Bi–Mn": 3.23, "Bi–Sb": 3.27, "Mn–Sb": 3.29}, "lowest_mixture_of_other_formulas": [{"formula": "BiSbO4", "space_group": "C2/c", "share_of_atoms": 0.667, "formation_energy_eV_per_atom": -1.614, "structure_is_from": "the Materials Project"}, {"formula": "MnO2", "space_group": "P4_2/mnm", "share_of_atoms": 0.333, "formation_energy_eV_per_atom": -1.836, "structure_is_from": "the Materials Project"}], "energy_above_that_mixture_meV_per_atom": 151}, "notes_on_the_results": {"notes": ["Through its 6 O, Bi shares edges with 1 Mn and 1 Sb, and corners with 4 Mn and 4 Sb. Through its 6 O, Mn shares edges with 1 Bi and 1 Sb, and corners with 4 Bi and 4 Sb. Through its 6 O, Sb shares edges with 1 Bi and 1 Mn, and corners with 4 Bi and 4 Mn.", "The formation energy is relative to rhombohedral Bi, Mn's fitted energy, rhombohedral Sb and O₂'s fitted energy.", "The crystal lies 158 meV per atom above another structure of this formula, one built by analogy with a form of BiMnTeO₆, in space group P-31c. That structure has a formation energy of −1.695 eV per atom and 12.7 Å³ per atom, and is listed with 18 atoms in its primitive cell. On its own mesh of k-points, that structure's gap is 1.7 eV in r²SCAN+U (a full calculation may find another magnetic order, and a gap that differs by about 1 eV).", "Occupations of the d shells' natural orbitals, out of 1 for each spin, with U = 1.7 eV on Mn: Mn, majority 1.00, 0.99 × 2, 0.96, 0.75 and minority 0.14, 0.12, 0.05 × 2, 0.03.", "The electrons with a U may settle in several states, and this is the lowest that a search found in this cell.", "Its electrons could fill whole bands, but these overlap the next by at least 0.89 eV.", "The crystal comes out as a metal with its U, which suits insulators: a U favours moments, and an order of charges or orbitals that would open a gap can be missed."]}, "run_times": {"relaxation_and_ground_state": ["The learned potential PET-OMat, first guess at the structure, which DFT may not use (18 atoms): 8 s on 4 vCPUs (Intel Xeon).", "r²SCAN+U single point, 6 runs (spin-polarised): from 17 s (36 atoms, 16 k-points, light settings) to 30 s (18 atoms, 150 k-points, light settings) on 4 vCPUs (AMD EPYC), summing to 2.4 min.", "r²SCAN+U single point, 9 runs (spin-polarised): from 12 s (18 atoms, 128 k-points, light settings) to 70 s (36 atoms, 256 k-points) on 16 vCPUs (AMD EPYC), summing to 4.3 min.", "r²SCAN+U search for the lowest filling of the orbitals, 2 runs (spin-polarised, light settings): 20 s (36 atoms, 9 k-points) and 46 s (18 atoms, 18 k-points) on 4 vCPUs (AMD EPYC).", "r²SCAN+U relaxation, 3 runs (spin-polarised): from 51 s (18 atoms, 192 k-points, 13 steps) to 94 s (36 atoms, 96 k-points, 7 steps) on 16 vCPUs (AMD EPYC), summing to 3.7 min.", "r²SCAN+U single point with band energies (36 atoms, 256 k-points, bands at 60 k-points, spin-polarised): 86 s on 16 vCPUs (AMD EPYC).", "r²SCAN+U single point with density of states (36 atoms, 75 k-points, 600-point k-mesh for the density of states, spin-polarised): 56 s on 16 vCPUs (AMD EPYC).", "r²SCAN+U+SOC single point with density of states (36 atoms, 75 k-points, 600-point k-mesh for the density of states): 2.2 min on 16 vCPUs (AMD EPYC).", "Together these used 3.6 vCPU-hours."]}}